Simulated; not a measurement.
{"formula": "Sr3Ca2LaTe6", "space_group": "C2/m", "property": "Bader charges", "method": {"name": "r²SCAN+rVV10, with Bader's analysis of the density", "program": "our DFT code", "known_error": "In our tests on over 100 crystals, our DFT code's and VASP's mean charges of an element differed by 0.01 e in the median, and by about 0.3 e at most, in perchlorates, where our DFT code's match a calculation with all the electrons."}, "notes": ["A Bader charge is not an oxidation state: in a salt it's usually smaller, and in an alloy it also counts how the atoms share the space.", "Our own script averages the atoms' charges, and gives any maximum of the density on a bond between two like atoms of a non-metal or metalloid to those atoms.", "Electrons between the atoms, as in an electride, count as an atom's unless the density has a maximum there.", "The values leave out spin–orbit coupling."], "values": {"mean_charges_e": {"Sr": 1.45, "Ca": 1.47, "La": 1.62, "Te": -1.48}, "mean_basin_volumes_Å3": {"Sr": 20.4, "Ca": 15.1, "La": 24.6, "Te": 49.9}}, "structure": {"cell": {"a": 20.112, "b": 4.593, "c": 9.24, "beta": 103.44}, "sites": [["Sr", "2a", 0, 0, 0], ["Sr", "4i", 0.3337, 0, 0.6691], ["Ca", "4i", 0.3321, 0, 0.164], ["La", "2c", 0, 0, 0.5], ["Te", "4i", 0.1654, 0, 0.591], ["Te", "4i", 0.1692, 0, 0.0759], ["Te", "4i", 0.4967, 0, 0.2512]], "relaxed_in": "r²SCAN+rVV10", "starting_structure": "a calculated one from the Alexandria database"}, "ground_state": {"method": "r²SCAN+rVV10", "program": "our DFT code", "energy_above_hull_meV_per_atom": 28, "magnetic_order": "none"}, "repeats": [{"of": "Bader's analysis", "report": ["The program critic2 divided VASP's r²SCAN+rVV10 density of our DFT code's structure among the atoms by Bader's method.", "Bader charges, in e, as each element's mean: Sr +1.44, Ca +1.46, La +1.60 and Te −1.47."]}], "notes_on_the_results": {"notes": ["The remaining notes are on the crystal's structure and ground state.", "The ground state's Fermi level lies about 0.7 eV above a gap of about 1.5 eV, with 1 electron between them for every 12 atoms."]}, "run_times": {"this_property": ["Our DFT code, r²SCAN+rVV10 single point with Bader charges (12 atoms, 240 k-points): 28 s on 16 vCPUs (AMD EPYC)."]}}